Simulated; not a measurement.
{"series": "Core levels after a step on bare Ru(0001): MoCl₅ loses one Cl after another, the first as it arrives from the gas", "what_changes": "the number of ligands already lost", "about": "These values are gathered from the members' own records, and the series may have further members that aren't given here. A pair of members is compared in the methods that have both. The methods disagree on it if two put it in opposite orders, each by more than any stated margin, and it's otherwise too close to tell if one is within that margin. Signs are counted likewise. A percentage is null where the mean size is within the margin. Agreement between methods doesn't show that they're right.", "quantities": [{"quantity": "Mo 3d5/2 binding energy from the Fermi level, in eV", "methods_and_checks": ["Plane-wave PAW DFT in VASP 6.6.1, as the difference of total energies with and without a core hole, corrected on a surface for the hole's periodic images. Each functional takes the same structure, which r²SCAN+rVV10 in our DFT code relaxed, mostly from a learned potential's proposal. Each element's binding energies are tied to one measured line, so the functionals' agreement on their size shows little, and it's their changes between members that test them. The runs have a frozen core, and on our test molecules r²SCAN's 2p shifts of Al, Si, P and S were on average 6 to 7% larger than all-electron PySCF's, by up to 0.6 eV, and some metals' were off by as large a share or more. A small shift whose initial- and final-state parts nearly cancel can be off by a larger one. A member with unlike atoms of an element gives the sort that its note names. Unless the quantity names an element, that atom can be of another element from one member to the next, as the one that binds comes first. Outside metals each face has its own zero, its vacuum level, so a change of binding energy between faces includes that of their potentials, and spectra wouldn't show it as it stands. Members can differ in their site and coverage, and their own records have the known errors."], "members": [{"member": "0", "note": "3d5/2 of Mo in Cl4Mo, bonded to 4 Cl, and to Ru of the surface; its own record has a doubt; its sort is unchecked against measurements", "r²SCAN": 228.25, "RPBE": 228.12, "PBEsol": 228.1}, {"member": "1", "note": "3d5/2 of Mo in Cl3Mo, bonded to 3 Cl, and to 4 Ru of the surface; its own record has a doubt; its sort is unchecked against measurements", "r²SCAN": 228.14, "RPBE": 228.07, "PBEsol": 228.08}, {"member": "2", "note": "3d5/2 of Mo in Cl2Mo, bonded to 2 Cl, and to 4 Ru of the surface; its sort is unchecked against measurements", "r²SCAN": 228.1, "RPBE": 228.03, "PBEsol": 228.03}], "agreement": {"margin": 0.1, "all methods": {"on_each_member's_sign": {"agree": 3, "disagree": 0}, "on_each_pair's_order": {"agree": 0, "disagree": 0, "too_close_to_tell": 3}}, "RPBE against r²SCAN": {"on_each_member's_sign": {"agree": 3, "disagree": 0}, "on_each_pair's_order": {"agree": 0, "disagree": 0, "too_close_to_tell": 3}, "mean_difference": -0.09, "mean_absolute_difference_as_percent_of_the_mean_size": 0.0, "mean_absolute_difference_in_changes_between_members_as_percent_of_their_mean_size": 40.0}, "PBEsol against r²SCAN": {"on_each_member's_sign": {"agree": 3, "disagree": 0}, "on_each_pair's_order": {"agree": 0, "disagree": 0, "too_close_to_tell": 3}, "mean_difference": -0.0933, "mean_absolute_difference_as_percent_of_the_mean_size": 0.0, "mean_absolute_difference_in_changes_between_members_as_percent_of_their_mean_size": 60.0}}}, {"quantity": "Cl 2p3/2 binding energy from the Fermi level, in eV", "methods_and_checks": ["Plane-wave PAW DFT in VASP 6.6.1, as the difference of total energies with and without a core hole, corrected on a surface for the hole's periodic images. Each functional takes the same structure, which r²SCAN+rVV10 in our DFT code relaxed, mostly from a learned potential's proposal. Each element's binding energies are tied to one measured line, so the functionals' agreement on their size shows little, and it's their changes between members that test them. The runs have a frozen core, and on our test molecules r²SCAN's 2p shifts of Al, Si, P and S were on average 6 to 7% larger than all-electron PySCF's, by up to 0.6 eV, and some metals' were off by as large a share or more. A small shift whose initial- and final-state parts nearly cancel can be off by a larger one. A member with unlike atoms of an element gives the sort that its note names. Unless the quantity names an element, that atom can be of another element from one member to the next, as the one that binds comes first. Outside metals each face has its own zero, its vacuum level, so a change of binding energy between faces includes that of their potentials, and spectra wouldn't show it as it stands. Members can differ in their site and coverage, and their own records have the known errors."], "members": [{"member": "0", "note": "2p3/2 of Cl, bonded to 3 Ru of the surface; its own record has a doubt; its sort is unchecked against measurements", "r²SCAN": 198.76, "RPBE": 198.83, "PBEsol": 198.9}, {"member": "1", "note": "2p3/2 of Cl, bonded to 3 Ru of the surface; its own record has a doubt; its sort is unchecked against measurements", "r²SCAN": 198.79, "RPBE": 198.87, "PBEsol": 198.93}, {"member": "2", "note": "2p3/2 of Cl, bonded to 3 Ru of the surface; its sort is unchecked against measurements", "r²SCAN": 198.82, "RPBE": 198.9, "PBEsol": 198.96}], "agreement": {"margin": 0.1, "all methods": {"on_each_member's_sign": {"agree": 3, "disagree": 0}, "on_each_pair's_order": {"agree": 0, "disagree": 0, "too_close_to_tell": 3}}, "RPBE against r²SCAN": {"on_each_member's_sign": {"agree": 3, "disagree": 0}, "on_each_pair's_order": {"agree": 0, "disagree": 0, "too_close_to_tell": 3}, "mean_difference": 0.0767, "mean_absolute_difference_as_percent_of_the_mean_size": 0.0, "mean_absolute_difference_in_changes_between_members_as_percent_of_their_mean_size": null}, "PBEsol against r²SCAN": {"on_each_member's_sign": {"agree": 3, "disagree": 0}, "on_each_pair's_order": {"agree": 0, "disagree": 0, "too_close_to_tell": 3}, "mean_difference": 0.14, "mean_absolute_difference_as_percent_of_the_mean_size": 0.1, "mean_absolute_difference_in_changes_between_members_as_percent_of_their_mean_size": null}}}, {"quantity": "shift from the substrate's own line, of a surface atom that the species has changed, in eV", "methods_and_checks": ["Plane-wave PAW DFT in VASP 6.6.1, as the difference of total energies with and without a core hole, corrected on a surface for the hole's periodic images. Each functional takes the same structure, which r²SCAN+rVV10 in our DFT code relaxed, mostly from a learned potential's proposal. Each element's binding energies are tied to one measured line, so the functionals' agreement on their size shows little, and it's their changes between members that test them. The runs have a frozen core, and on our test molecules r²SCAN's 2p shifts of Al, Si, P and S were on average 6 to 7% larger than all-electron PySCF's, by up to 0.6 eV, and some metals' were off by as large a share or more. A small shift whose initial- and final-state parts nearly cancel can be off by a larger one. A member with unlike atoms of an element gives the sort that its note names. Unless the quantity names an element, that atom can be of another element from one member to the next, as the one that binds comes first. Outside metals each face has its own zero, its vacuum level, so a change of binding energy between faces includes that of their potentials, and spectra wouldn't show it as it stands. Members can differ in their site and coverage, and their own records have the known errors."], "members": [{"member": "0", "note": "3d5/2 of surface Ru bonded to 9 Ru, and to Mo of the species; its own record has a doubt; its sort is unchecked against measurements", "r²SCAN": -0.03, "RPBE": -0.02, "PBEsol": -0.03}, {"member": "1", "note": "3d5/2 of surface Ru bonded to 9 Ru, and to Mo of the species; its own record has a doubt; its sort is unchecked against measurements", "r²SCAN": -0.18, "RPBE": -0.18, "PBEsol": -0.18}, {"member": "2", "note": "3d5/2 of surface Ru bonded to 9 Ru, and to Mo of the species; its sort is unchecked against measurements", "r²SCAN": -0.1, "RPBE": -0.1, "PBEsol": -0.11}], "agreement": {"margin": 0.1, "all methods": {"on_each_member's_sign": {"agree": 1, "disagree": 0, "too_close_to_tell": 2}, "on_each_pair's_order": {"agree": 1, "disagree": 0, "too_close_to_tell": 2}}, "RPBE against r²SCAN": {"on_each_member's_sign": {"agree": 1, "disagree": 0, "too_close_to_tell": 2}, "on_each_pair's_order": {"agree": 1, "disagree": 0, "too_close_to_tell": 2}, "mean_difference": 0.00333, "mean_absolute_difference_as_percent_of_the_mean_size": 3.2, "mean_absolute_difference_in_changes_between_members_as_percent_of_their_mean_size": null}, "PBEsol against r²SCAN": {"on_each_member's_sign": {"agree": 1, "disagree": 0, "too_close_to_tell": 2}, "on_each_pair's_order": {"agree": 1, "disagree": 0, "too_close_to_tell": 2}, "mean_difference": -0.00333, "mean_absolute_difference_as_percent_of_the_mean_size": 3.2, "mean_absolute_difference_in_changes_between_members_as_percent_of_their_mean_size": null}}}]}